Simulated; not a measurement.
{"formula": "SnGe3O8", "space_group": "Immm", "property": "band gap", "method": {"name": "HSE06, without phonons or spin–orbit coupling, but for the values that name the coupling", "program": "dft", "known_error": "In our tests on 31 oxides and halides of Zn, Cd, Ga, In, Ge, Sn or Sb, HSE06's gap was nearly always narrower than the measured one, by 0.55 eV on average."}, "notes": ["The change that spin–orbit coupling makes to the gap is from HSE06 made self-consistent with it."], "structure": {"cell": {"a": 5.914, "b": 6.322, "c": 6.424}, "sites": [["Sn", "2a", 0, 0, 0], ["Ge", "2b", 0, 0.5, 0.5], ["Ge", "4f", 0.2527, 0.5, 0], ["O", "4i", 0, 0, 0.3144], ["O", "4j", 0.5, 0, 0.3107], ["O", "8n", 0.2667, 0.1998, 0]], "relaxed_in": "r²SCAN", "starting_structure": "an ordered model of a disordered alloy, made by putting other elements into a structure from the Materials Project or the Crystallography Open Database and relaxing it with the learned potential PET-OMat"}, "values": {"band_gap_eV": 3.28, "gap_type": "direct", "valence_top_at": "Γ", "conduction_bottom_at": "Γ", "least_direct_gap_eV": 3.28, "band_gap_with_spin_orbit_eV": 3.28, "least_direct_gap_with_spin_orbit_eV": 3.28}, "ground_state": {"method": "r²SCAN", "program": "dft", "energy_above_hull_meV_per_atom": 42, "band_gap_eV": 2.1, "band_gap_with_spin_orbit_eV": 2.1, "magnetic_order": "none"}, "run_times": {"this_property": ["HSE06 single point, 2 runs (12 atoms): 10 s (108 k-points) and 10 s (3×3×3 k-mesh) on 16 vCPUs (AMD EPYC).", "HSE06+SOC single point (12 atoms, 3×3×3 k-mesh): 27 s on 16 vCPUs (AMD EPYC).", "Together these used 13 vCPU-minutes."]}}